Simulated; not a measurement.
{"material": "TaRhSi", "space_group": "Pnma (62)", "method": "Plane-wave PAW DFT in our DFT code, on a perfect, fully ordered crystal, which may really be disordered, or stable only at another pressure or temperature. The main method, r²SCAN, relaxed it at 0 K within its space group, and searched its primitive cell for a lower electronic or magnetic state. Its Fermi surface is in r²SCAN, PBEsol, LAK (the meta-GGA of Lebeda, Aschebrock and Kümmel), HSE06 and r²SCAN with spin–orbit coupling, all from that structure and any moments, with no further search. Spin–orbit coupling is left out unless it's named. The interpolated bands were cut into sheets at a row of energies, for a thermal mean at 295 K, and Chambers's formula was summed over the electrons' semiclassical orbits on them, without magnetic breakdown. Except in any section on phonons, the scattering isn't calculated. Every state is assumed to have either the same mean free path λ or the same relaxation time, whose size then cancels from the weak-field Hall coefficient.", "definitions": "The Hall tensor R is that of E = (R B) × J, and is negative for electrons. Its mean is a third of its trace. The Hall density is 1/|eR|, from that mean, and counts the carriers only for a single round pocket. ρλ is the resistivity times an equal path, and its mean is that of the mean conductivity. The Hall mobility is the size of the mean R over the mean resistivity, so in an anisotropic metal it mixes directions. It's left out where the anisotropy is extreme, or puts it above the mobility for every choice of axes. The ballistic conductance is per area of the named plane. x lies along a, y in the plane of a and b, and z at right angles to both.", "tests": "Our tests, as shares of a Hall tensor's largest component (or of 0.5e-10 m³/C, if that is more), for assumed scattering: in the main method, finer meshes and sheets moved about 4,000 metals' tensors at 0 K by a median 0.3%, about one in 100 by over 10%, and the worst by 56%. Our own sum over the triangles stands in for the orbits where the usual sheets failed, where ρλ differs over tenfold between directions, or where the tensors at 0 and 295 K lie very far apart. In PBEsol, VASP with BoltzTraP2 repeated 131 cells of up to 8 atoms within a median 2.5% for equal paths and 5% for equal times, though a tenth were over about 20% off, and the worst 73%. The finer settings moved the mean transverse magnetoresistance at 100 T nm by a median 0.3% of itself and up to 20%, where it's over 0.001%. HSE06's k-mesh is twice as coarse as the others', and neither it nor the phonons' meshes were tested.", "lab_check": "Our Hall coefficients missed their lab check, which was fixed beforehand for equal paths. In 15 nonmagnetic compounds at room temperature, two of them silicides and none an aluminide, the main method's differed from the measured ones by a median 59%, with one sign wrong, and 5 of 14 elements' signs were wrong too. For equal times the compounds' differed by 57%, with no sign wrong. With the phonons' own scattering they differed by 39%, with no sign wrong, in the 14 that gave a value. Most of the measurements are of films or were read off figures, and three doubtful ones were left out. Other studies of three of our worst misses, which we looked for only afterwards, differ from those used by up to tenfold and lie nearer to ours, so these figures may overstate our errors up to twofold.", "series": ["Crystals in Pnma with 4 Rh, 4 Si and 4 X in the primitive cell: Hall coefficients", "Crystals in Pnma with 4 Si, 4 Ta and 4 X in the primitive cell: Hall coefficients", "Crystals in Pnma with 4 Rh, 4 Ta and 4 X in the primitive cell: Hall coefficients"], "doubts": ["Some of these results are doubtful; see the notes after them."], "with_the_phonons'_scattering": "Its phonons weren't calculated, so its stability is unchecked too.", "Hall_coefficient_at_295_K_for_assumed_scattering_1e-10_m3_C": {"r²SCAN": {"equal_mean_free_paths": {"field along a": 10.1, "field along b": 15.3, "field along c": -6.4, "mean": 6.33}, "equal_relaxation_times": {"field along a": -5.95, "field along b": 2.41, "field along c": -24.9, "mean": -9.47}}, "PBEsol": {"equal_mean_free_paths": {"field along a": 9.18, "field along b": 15.0, "field along c": -5.71, "mean": 6.16}, "equal_relaxation_times": {"field along a": -3.45, "field along b": 4.19, "field along c": -21.6, "mean": -6.94}}, "LAK": {"equal_mean_free_paths": {"field along a": 9.85, "field along b": 17.4, "field along c": -7.42, "mean": 6.59}, "equal_relaxation_times": {"field along a": -9.85, "field along b": 2.89, "field along c": -27.9, "mean": -11.6}}, "HSE06": {"equal_mean_free_paths": {"field along a": 9.3, "field along b": 18.1, "field along c": -9.25, "mean": 6.05}, "equal_relaxation_times": {"field along a": -13.3, "field along b": 1.74, "field along c": -32.3, "mean": -14.6}}, "r²SCAN with spin–orbit coupling": {"equal_mean_free_paths": {"field along a": 7.12, "field along b": 19.9, "field along c": -6.3, "mean": 6.9}, "equal_relaxation_times": {"field along a": -11.2, "field along b": 5.55, "field along c": -28.8, "mean": -11.5}}}, "its_mean_for_equal_paths": {"sign": "All 5 methods with a value have it positive, though they share that assumption.", "range_across_methods_1e-10_m3_C": 0.85, "as_percent_of_their_mean_size": 13.0, "equal_times_give_the_opposite_sign_in": ["r²SCAN", "PBEsol", "LAK", "HSE06", "r²SCAN with spin–orbit coupling"]}, "by_band_in_r²SCAN_for_equal_paths": {"about": "The bands near the Fermi level, upwards in energy, but for those with next to no part. Two that a screw axis sticks together on a face of the zone count as one.", "bands": [{"percent_of_the_conductivity": 52.9, "part_of_the_mean_Hall_coefficient_1e-10_m3_C": 28.2}, {"percent_of_the_conductivity": 47.1, "part_of_the_mean_Hall_coefficient_1e-10_m3_C": -21.8}]}, "magnetoresistance": {"about": "The rise of the resistivity in a field, in % and to no finer than 0.001, for equal paths. It depends only on the field times the path. A mean is over fields and currents along x, y and z. These values have no lab check.", "transverse_mean": {"r²SCAN": {"100 T nm": 2.7, "1000 T nm": 99.0}, "PBEsol": {"100 T nm": 2.6, "1000 T nm": 92.0}, "LAK": {"100 T nm": 2.6, "1000 T nm": 98.0}, "HSE06": {"100 T nm": 2.5, "1000 T nm": 95.0}, "r²SCAN with spin–orbit coupling": {"100 T nm": 2.7, "1000 T nm": 100.0}}, "longitudinal_mean": {"r²SCAN": {"100 T nm": 1.3, "1000 T nm": 28.0}, "PBEsol": {"100 T nm": 1.1, "1000 T nm": 24.0}, "LAK": {"100 T nm": 1.2, "1000 T nm": 28.0}, "HSE06": {"100 T nm": 1.0, "1000 T nm": 28.0}, "r²SCAN with spin–orbit coupling": {"100 T nm": 0.97, "1000 T nm": 23.0}}, "in_r²SCAN_at_100_T_nm": {"field along x": {"current along x": 1.7, "current along y": 2.6, "current along z": 4.1}, "field along y": {"current along x": 1.7, "current along y": 0.53, "current along z": 2.1}, "field along z": {"current along x": 3.2, "current along y": 2.8, "current along z": 1.5}}}, "Fermi_surface": {"r²SCAN": {"rho_lambda_1e-16_ohm_m2": {"along a": 61.6, "along b": 43.0, "along c": 57.4, "mean": 52.7}, "mean_speed_1e5_m_s": 3.28, "ballistic_conductance_1e15_S_m2": {"(001)": 0.135, "(100)": 0.133, "(010)": 0.163, "(110)": 0.153, "(101)": 0.131, "(011)": 0.158, "(111)": 0.151}}, "PBEsol": {"rho_lambda_1e-16_ohm_m2": {"along a": 59.3, "along b": 39.4, "along c": 54.6, "mean": 49.6}, "mean_speed_1e5_m_s": 3.13, "ballistic_conductance_1e15_S_m2": {"(001)": 0.142, "(100)": 0.139, "(010)": 0.175, "(110)": 0.164, "(101)": 0.138, "(011)": 0.17, "(111)": 0.162}}, "LAK": {"rho_lambda_1e-16_ohm_m2": {"along a": 64.1, "along b": 43.7, "along c": 59.7, "mean": 54.3}, "mean_speed_1e5_m_s": 3.3, "ballistic_conductance_1e15_S_m2": {"(001)": 0.131, "(100)": 0.128, "(010)": 0.159, "(110)": 0.149, "(101)": 0.126, "(011)": 0.154, "(111)": 0.147}}, "HSE06": {"rho_lambda_1e-16_ohm_m2": {"along a": 71.1, "along b": 44.6, "along c": 64.4, "mean": 57.7}, "mean_speed_1e5_m_s": 3.8, "ballistic_conductance_1e15_S_m2": {"(001)": 0.121, "(100)": 0.116, "(010)": 0.153, "(110)": 0.143, "(101)": 0.116, "(011)": 0.148, "(111)": 0.141}}, "r²SCAN with spin–orbit coupling": {"rho_lambda_1e-16_ohm_m2": {"along a": 63.2, "along b": 45.2, "along c": 65.4, "mean": 56.3}, "mean_speed_1e5_m_s": 2.97, "ballistic_conductance_1e15_S_m2": {"(001)": 0.121, "(100)": 0.126, "(010)": 0.152, "(110)": 0.145, "(101)": 0.122, "(011)": 0.148, "(111)": 0.142}}}, "at_0_K": {"Hall_coefficient_1e-10_m3_C": {"r²SCAN": {"equal_mean_free_paths": {"field along a": 12.2, "field along b": 14.8, "field along c": -12.1, "mean": 4.99}, "equal_relaxation_times": {"field along a": -2.88, "field along b": 2.83, "field along c": -31.1, "mean": -10.4}}, "PBEsol": {"equal_mean_free_paths": {"field along a": 10.7, "field along b": 14.4, "field along c": -12.2, "mean": 4.32}, "equal_relaxation_times": {"field along a": -1.1, "field along b": 4.53, "field along c": -28.0, "mean": -8.19}}, "LAK": {"equal_mean_free_paths": {"field along a": 12.6, "field along b": 17.0, "field along c": -12.0, "mean": 5.86}, "equal_relaxation_times": {"field along a": -7.6, "field along b": 3.35, "field along c": -33.7, "mean": -12.7}}, "HSE06": {"equal_mean_free_paths": {"field along a": 11.5, "field along b": 17.8, "field along c": -14.8, "mean": 4.82}, "equal_relaxation_times": {"field along a": -11.9, "field along b": 1.65, "field along c": -39.9, "mean": -16.7}}, "r²SCAN with spin–orbit coupling": {"equal_mean_free_paths": {"field along a": 12.1, "field along b": 22.0, "field along c": -7.38, "mean": 8.91}, "equal_relaxation_times": {"field along a": -7.72, "field along b": 7.44, "field along c": -30.3, "mean": -10.2}}}, "largest_change_of_a_component_with_finer_meshes_and_sheets_in_r²SCAN": {"equal_mean_free_paths": {"1e-10_m3_C": 0.019, "percent_of_the_largest_component": 0.1}, "equal_relaxation_times": {"1e-10_m3_C": 0.048, "percent_of_the_largest_component": 0.2}}}, "copper_calculated_likewise": {"Hall_coefficient_at_295_K_1e-10_m3_C": {"with_the_phonons'_scattering": {"r²SCAN": -0.399, "PBEsol": -0.389, "RPBE": -0.477}, "equal_mean_free_paths": {"r²SCAN": -0.357, "PBEsol": -0.358, "LAK": -0.35, "HSE06": -0.375}, "equal_relaxation_times": {"r²SCAN": -0.452, "PBEsol": -0.453, "LAK": -0.444, "HSE06": -0.472}}, "transverse_magnetoresistance_at_100_T_nm_percent": {"r²SCAN": 0.027, "PBEsol": 0.027, "LAK": 0.027, "HSE06": 0.028}}, "structure_in_r²SCAN": {"conventional_cell": {"lengths_A": [6.3784, 3.7382, 7.293], "angles_deg": [90.0, 90.0, 90.0]}, "primitive_vectors_A": [[6.3784, 0.0, 0.0], [0.0, 3.7382, 0.0], [0.0, 0.0, 7.293]], "fractional_sites": [["Ta", 0.0253, 0.25, 0.1729], ["Ta", 0.4747, 0.75, 0.6729], ["Ta", 0.9747, 0.75, 0.8271], ["Ta", 0.5253, 0.25, 0.3271], ["Rh", 0.1443, 0.25, 0.564], ["Rh", 0.3557, 0.75, 0.064], ["Rh", 0.8557, 0.75, 0.436], ["Rh", 0.6443, 0.25, 0.936], ["Si", 0.2679, 0.25, 0.8755], ["Si", 0.2321, 0.75, 0.3755], ["Si", 0.7321, 0.75, 0.1245], ["Si", 0.7679, 0.25, 0.6245]]}, "notes_on_the_results": {"doubts": ["The mean Hall coefficient's sign depends on the scattering: r²SCAN's for equal paths is the opposite of that for equal times, and so may be wrong.", "In r²SCAN its bands' parts of the mean Hall coefficient for equal paths nearly cancel, so unequal scattering could change even its sign."]}, "run_times": ["r²SCAN relaxation of the crystal, with a search for lower electronic states, in our DFT code (12 atoms): 328 s on 32 vCPUs (AMD EPYC 9755).", "r²SCAN Fermi sheets at 295 K, with their orbits in a magnetic field, in our DFT code (12 atoms): 179 s on 16 vCPUs (Intel Xeon).", "r²SCAN Fermi sheets at 0 K, with their orbits in a magnetic field, in our DFT code, 2 runs (12 atoms): 39 to 65 s each on 16 vCPUs (AMD EPYC, AMD EPYC 9755).", "PBEsol Fermi sheets at 295 K, with their orbits in a magnetic field, in our DFT code (12 atoms): 159 s on 16 vCPUs (AMD EPYC 9755).", "PBEsol Fermi sheets at 0 K, with their orbits in a magnetic field, in our DFT code (12 atoms): 49 s on 16 vCPUs (Intel Xeon).", "LAK Fermi sheets at 295 K, with their orbits in a magnetic field, in our DFT code (12 atoms): 122 s on 16 vCPUs (Intel Xeon).", "LAK Fermi sheets at 0 K, with their orbits in a magnetic field, in our DFT code (12 atoms): 54 s on 16 vCPUs (AMD EPYC 9755).", "HSE06 Fermi sheets at 295 K, with their orbits in a magnetic field, in our DFT code (12 atoms): 185 s on 16 vCPUs (Intel Xeon).", "HSE06 Fermi sheets at 0 K, with their orbits in a magnetic field, in our DFT code (12 atoms): 219 s on 16 vCPUs (AMD EPYC 9755).", "r²SCAN with spin–orbit coupling Fermi sheets at 295 K, with their orbits in a magnetic field, in our DFT code (12 atoms): 497 s on 16 vCPUs (Intel Xeon).", "r²SCAN with spin–orbit coupling Fermi sheets at 0 K, with their orbits in a magnetic field, in our DFT code (12 atoms): 133 s on 16 vCPUs (AMD EPYC)."]}